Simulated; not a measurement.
{"film": "ScSi", "face": "ScSi(010)", "precursor": "Sc(Me-amd)Cp2", "co_reactants": ["SiH2Cl2"], "abbreviations": {"HMe-amd": "N,N'-dimethylacetamidine, C4H10N2", "Me-amd": "N,N'-dimethylacetamidinate, C4H9N2", "CpH": "cyclopentadiene, C5H6", "Cp": "cyclopentadienyl, C5H5"}, "about": "A calculated cycle of thermal atomic layer deposition (ALD), in growth on one face of the film itself, so it says nothing of nucleation on another material. Its values are calculated, and use a measurement only where they say so. The precursor and the process may never have been tried, and volatility wasn't calculated. * marks an adsorbed species, (g) a gas and (s) a solid. Formulas show which atoms are joined, and no multiple bonds.", "caveat": "In rev-vdW-DF2's tests of this slab with Cl, CO and an adatom, a finer k-mesh than the energies' moved an energy of adsorption by up to 0.01 eV (0.6%), a wider cell (where the site was the same) by 0.007 eV (0.3%), and more held layers by 0.02 eV (1.1%), where the percentages are of those energies' mean size. Its low work function can bring the program's warning of density in the vacuum, but 7.5 Å more vacuum moved the energies of HN(CH₃)₂, CH₃ and Br by at most 0.001 eV (0.1% of their binding).", "series": ["Thermal ALD on ScSi(010) with SiH2Cl2, in which the metal's precursor changes", "Thermal ALD on ScSi(010) from Sc(Me-amd)Cp2, in which the co-reactant changes", "Thermal ALD from Sc(Me-amd)Cp2 and SiH2Cl2, in which the film or its face changes"], "conditions": "Sc(Me-amd)Cp2 at 10 Pa for 2 s, then SiH2Cl2 at 100 Pa for 10 s, each followed by 5 s in vacuum.", "method": {"slab": "The slab was cut from the crystal at rev-vdW-DF2's lattice (a = 3.975, b = 9.870, c = 3.658 Å), and is 7.6 Å thick, with its lowest 50% of atoms held and Sc and Si outermost. In rev-vdW-DF2 it had the lowest surface energy of 26 endings of 9 low-index faces that aren't polar, each in its smallest cell, at chemical potentials midway between those of the film's equilibria with its two neighbouring solids.", "dft": "Plane-wave PAW DFT in our DFT code. Each adsorbed fragment and each step was calculated alone on a slab about 11 to 14 Å wide. Learned potentials proposed poses and paths, and rev-vdW-DF2 gave the structures and the adsorbates' harmonic vibrations. r²SCAN+rVV10, optB88-vdW and RPBE are single points on those. optB88-vdW is close kin to rev-vdW-DF2, so their agreement shows little. RPBE has no dispersion, and can leave a molecule unbound on those structures, which acts as a false barrier to its landing, so its kinetics means little for bulky precursors.", "network": "The steps were listed by rule: the loss of each ligand, the scissions of small fragments, chosen transfers of H and of ligands, and the ways to volatile products. A step outside that list may be faster. A metal complex or silane that any of our cycles doses is taken only in the pose in which it lands, even where a step makes it on the face. Some have a form that is lower by 0.2 to about 2 eV, so such a step can be far too slow. A larger ligand breaks down only by the one or two routes that a rough search with the learned potential PET-MAD found easiest, and takes H in one order. That choice matters: for one Ru precursor, adding other cycles' carbon fragments cut the growth 7 to 600 times, and the precursor's own deposition thousands of times.", "rates": "Harmonic transition-state theory, on the adsorbates' own modes less a saddle's lowest, with those under 50 cm⁻¹ raised to that, and ideal gases with their full entropy. There's no tunnelling, and equivalent paths count once. Diffusion and a molecule's landing in its adsorbed state are assumed to have no barrier. An atom joins or leaves a solid, with no barrier, as a bare adatom. On a flat face a lone one usually lies well above the solid, so the last ligand may leave more easily at a real step or island. A metal atom can also do so with one of the face's O, as at a kink, and in a further run with one halogen. Either can give etching, which may or may not be real. Where DFT's layers of a compound film's own elements, or of Al or Zn, gather into islands, atoms also pass straight between those and the solids, which can speed etching as well as growth, though a step's values are a lone adatom's. Other atoms first have to leave theirs.", "simulation": "Our own mean-field rate equations, with 15 sites a nm² and nothing fitted to measurements, ran from the clean face for up to 100 cycles. Residues can go on building up for thousands, so even a growth that isn't marked as still changing may later fall, or stop. By-products never return, one with a metal, Si or B but no C or H leaves no faster than its vapour pressure in that functional allows (where it isn't also a reactant, and the calculated solids and 100 Pa of O2 can make it up; RPBE's is often many powers of ten above the others', and can give false etching), and the face keeps its structure. In a cycle, residues stay on top and block the face, and a solid that their chemical potentials favour is only noted. The precursor was also run by itself, on the steps that all its cycles on this face share, and once more with its metal's carbides, nitrides, oxides and phosphides free to grow and one atomic layer of the film within reach. Any carbon of its own can also become graphite, with no barrier, in a third such run, and in no other. In those three its own O, and its N except on a nitride, are crowded as its other fragments are. No other solid has a surface of its own, so the model can miss the growth of an oxide that ends a real window. The cycles ended sooner only where they repeated exactly, or were very slow to integrate. Any others are marked as still changing if their deposit varied by over 5% plus 0.005 atoms a nm² in the last 30, unless they swing. A swing's mean can depend on the time steps. The metal and each calculated compound of the film's two elements can grow, with no barrier to nucleation or to mixing, though a bare metal atom reaches a compound only through its pure solid, and one atomic layer of the earlier film can react in each cycle, or in the whole of a reactant's run by itself. Many windows rest on that depth. Si or B that nothing takes up stays adsorbed, so its dose limits itself by assumption. Bare foreign adatoms that are under 1e-20 a site name no solid, unless the face also holds islands of them, or bare carbon chains.", "crowding": "A fragment's binding weakens as in DFT's layers of it, or of one with the same two or more atoms other than H, and steeply beyond the densest, which a small cell can make too sharp for a large ligand. Any other, and NH3, is raised by the layer's spreading pressure times its van der Waals footprint, and if it's volatile by at most its binding. Any attraction in DFT's layers is left out, unless single atoms gather into islands. A gas with a calculated vapour pressure counts as volatile above 1e-4 Pa, a sharp switch that can itself start or stop the growth. Only this cycle's own layers lend their curves, so another cycle on this face may crowd the same fragment differently. A molecule that may lie on top of the layer takes almost no room, so one that evaporates slowly can pile up past a layer. A metal complex's saddle is raised as its reactants are, and any other by the mean of its two sides. There are no hydrogen bonds between unlike species, so NH3 and H2O are hindered too much. In 5678 of our rev-vdW-DF2 calculations of a fragment or a saddle in a layer of another, made after this rule was chosen, the mean rise was 0.52 eV, and 0.80 eV by this rule, whose mean error was 0.50 eV (77% of the rises' mean size). 40% of those layers were of O, CO, Cl or F, and 75% on pure metals. A full layer can jam, since a step's products need their whole size in it, which can give a false lack of growth. Growth can be very sensitive to those sizes: making one residue 7% smaller cut one cycle's a hundredfold, and giving fragments that differ only in H their own sizes, in place of one, moved some onsets by over 200 K, in several functionals alike. The model also assumes that H crowds only H, that bare metal atoms crowd only each other, that a co-reactant's own O, N, halogen, Si, B, Al or Zn species crowd only each other (but for O beside a halide or oxide precursor), and that all the rest crowd each other. In DFT's layers those groups do crowd each other. The assumption stands in for a real layer's defects and for reactions on top of it, so the groups' amounts can add up to more than a real face holds. One further run has a single group. Where a layer was calculated in two cells, and its lone fragment binds more strongly in the wider one than in the narrower, that gain is left out, as is any smaller repulsion."}, "checks_against_measurements": ["This model missed our pass mark against published processes (70% of each outcome right, and temperatures within 50 K, better than guessing their median and 75% in order). So did an earlier version, whose cases guided its changes. It ran at its own doses, on flat faces, and is fitted to no case, but wasn't built blind to any. Growth counted, self-limited or not, at any temperature that the paper tried, unless one foreign solid stayed favoured. The figures are rev-vdW-DF2's. Its new cases are too few for a pass. Of 6 processes that grew the metal, it grew it in 3, but all of those are just old cases with one more dose. In 6 that grew an oxide or a nitride, it grew no metal, but nothing else either. For 7 precursors, its temperatures of decomposition were a mean 219 K from the published ones (42% of the absolute temperature; +162 K with its sign), or 120 K (23%; +40 K) if their carbon can become graphite, against 85 K for guessing their median. Many of the published ones are only upper bounds, and one is disputed. On the old cases, which are no test of the changes, it grew the metal in 19 of the 24 that did (RPBE in 4, and rev-vdW-DF2 in 2 if every adsorbate crowds every other), and wrongly in 3 of the 11 that didn't. It was off by 78 K (16%; +58 K) in 18 lowest reported temperatures of growth, against 47 K for guessing, and by 267 K (50%; +255 K) in 8 of decomposition, or 126 K (24%; +37 K) with graphite, against 86 K. Temperatures outside 50 to 650 °C count as those ends, and without graphite 9 of the 15 precursors didn't decompose below 650 °C. Most of the processes that grew the metal burn the ligands of Ru, Rh or Ir, and none confirms the model's growth from a chloride, or of a silicide or an aluminide.", "The model also missed our pass mark on published processes for Co, Cu, Ni, Pt, W and four nitrides, with no silicide or aluminide among them. They were listed beforehand, but the model was then changed after runs on closely related cycles, and a few weren't calculated. In rev-vdW-DF2 it grew the metal in 13 of 15 that did (7 if every adsorbate crowds every other, and 4 in RPBE), though two of those were only a Cu precursor's own decomposition. The count stayed at 13 until more of nitrogen's steps were added, which made it 14, but that came after these results had been seen, so the gain is no test. It grew the metal in just 2 of 12 more that had been set aside as poorer tests. It grew a conducting nitride in 2 of 10 that did, and only from 450 °C. Of 28 that gave an oxide, another nitride or nothing, it wrongly grew the conductor in 11 (4 with that crowding), and nothing in 14. With O₂ or O₃ as the only co-reactant, all 12 processes of Co, Cu, Ni and W really gave oxides, but it gave the metal in 7. It was off by a mean 122 K (23% of the absolute temperature; +89 K with its sign) in 11 lowest reported temperatures of growth, most of all on the nitrides, against 79 K for guessing their median. In 11 temperatures of decomposition, many only bounds and none on Cu or Ni, it was off by 264 K (51%; +264 K), or 135 K (26%; +84 K) with graphite, against 66 K. Those figures count as 650 °C the 2 that didn't grow below that, and the 7 that didn't decompose (1 with graphite).", "Against the tabulated enthalpies of 26 whole reactions of 12 precursors (halides, carbonyls and RuO₄), for each molecule of precursor, the mean absolute error was 1.57 eV (47% of the mean size) in rev-vdW-DF2, 1.59 (47%) in r²SCAN+rVV10, 1.94 (57%) in optB88-vdW and 1.76 (52%) in RPBE. Every one was too far uphill in every method, so the methods' spread doesn't show this error. VASP repeated three of them in all but RPBE, and was a further 0.05 to 0.36 eV uphill (2% to 13% of the error). In rev-vdW-DF2, 93 differences between them of over 0.3 eV (5.1 on average) were 15% off, and 95% had the right sign. So rev-vdW-DF2 missed our pass mark (0.5 eV and 15%). For 3 that burn two precursors' ligands, the mean absolute error was 5.53 eV (8.9% of the mean size) in rev-vdW-DF2, 4.46 (7.1%) in r²SCAN+rVV10, 5.67 (9.1%) in optB88-vdW and 4.88 (7.8%) in RPBE. So rev-vdW-DF2 missed our pass mark (the same).", "Against 15 barriers of small molecules on Ru, Rh, Ir and NiAl, derived from measurements (three are those of functionals that match molecular beams, one of them RPBE), the mean absolute error was 0.41 eV (46% of the mean size) in rev-vdW-DF2, 0.50 (55%) in r²SCAN+rVV10, 0.35 (39%) in optB88-vdW and 0.16 (18%) in RPBE. On average rev-vdW-DF2 put the 7 from the gas 0.56 eV (77%) too low, the 5 splittings on the surface 0.29 eV (31%) too low and the 3 recombinations 0.28 eV (22%) too high. In rev-vdW-DF2, 29 differences between them of over 0.2 eV (0.87 on average) were 58% off, and 86% had the right sign. So rev-vdW-DF2 missed our pass mark (0.2 eV and 25%, with differences under 50% off and 85% right in sign). RPBE met it. Trends between faces are barely tested. No measured case had a halogen, a precursor or a large ligand, or was on Mo or a silicide.", "Against 9 binding energies of H, O and small molecules on Ru, Rh and Ir, derived from measurements, the mean absolute error was 0.33 eV (29% of the mean size) in rev-vdW-DF2, 0.49 (43%) in r²SCAN+rVV10, 0.33 (29%) in optB88-vdW and 0.29 (25%) in RPBE. In rev-vdW-DF2, all of them were too strong. RPBE's error is mostly that of NH₃ and two alkanes, which it binds too weakly or not at all. In rev-vdW-DF2, 7 differences between them of over 0.2 eV (0.61 on average) were 25% off, and 100% had the right sign. So rev-vdW-DF2 missed our pass mark (0.2 eV and 25%, with differences under 50% off and 85% right in sign). Trends between faces are barely tested. No measured case had a halogen, a precursor or a large ligand, or was on Mo or a compound."], "this_network": {"fragments": 108, "steps": {"with a saddle": 138, "with no saddle on their lowest proposed path": 10, "with an estimated top": 9, "dropped, since a fragment of theirs falls apart by itself": 5, "left out for want of a value": 3}, "layers": 19, "left_out": ["Sc(Me-amd)Cp2* + H* → ScCp2* + HMe-amd*", "SiCl* + H* → HCl* + Si*", "SiHCl* → SiCl* + H*"]}, "how_steps_are_given": "Each functional's list is the reaction energy and the barrier (electronic, in eV), and log10 of the rate constant per second at 200, 300 and 400 °C. All are for the bare face, and count from reactants that lie apart, so crowding changes them. A rate is the constant times each reactant's coverage, and a landing's is for one site at its dose's pressure. The bonds and the prefactor are rev-vdW-DF2's, and the prefactor goes with the electronic barrier at 300 °C. The lists of fastest steps rank only scissions, chosen transfers and desorption, and not additions or most other reverse steps, which may be faster.", "cycle": {"simulation": "rev-vdW-DF2's at 400 °C", "outcome": "no growth of ScSi, with solid SiC favoured", "route": "A closed route for one unit of film, which doesn't run at any useful rate. It's pieced together from the commonest steps in any of that simulation's cycles, with a preference for taking up a co-reactant and for ordinary by-products.", "net": {"reaction": "Sc(Me-amd)Cp2(g) + 15/8 SiH2Cl2(g) → ScSi(s) + 5/2 CpH(g) + 7/8 SiHCl3(g) + 3/2 HCN(g) + 17/8 H2(g) + 1/4 N2(g) + 9/8 HCl(g)", "agreement": "The functionals agree on the sign at 300 °C, where they differ by up to 1.88 eV, or 107% of its mean size.", "by_other_methods": {"about": "Enthalpy at 298 K, partly from measurement. The gases and the solid's free atoms are in each method, in Gaussians, with rev-vdW-DF2's vibrations. The atoms condense by their elements' measured enthalpies of sublimation (CRC Handbook, 2000), and a compound forms from its elements in rev-vdW-DF2. It has no spin–orbit coupling, whose lowering of a heavy atom would put deposition further downhill. No rate or simulation uses it. Against the tabulated enthalpies of 12 reductions of gaseous halides and oxides by H₂, the mean absolute error was 0.46 eV (20% of the mean size) in ωB97M-V, 0.55 (23%) in ωB97M(2) and 0.35 (15%) in CCSD(T). So ωB97M-V missed our pass mark (0.5 eV and 15%). On the 26 reactions by which the slabs' methods were checked, the mean absolute error was 0.72 eV (21% of the mean size) in ωB97M-V, 0.85 (25%) in ωB97M(2) and 0.32 (9.4%) in CCSD(T). On the 3 that burn ligands, the mean absolute error was 1.68 eV (2.7% of the mean size) in ωB97M-V, 1.68 (2.7%) in ωB97M(2) and 0.32 (2.1%) in CCSD(T) (on the 1 that gave a value). No scored case had Rh or Ir.", "enthalpy_at_25_°C_eV": {"CCSD(T)": 6.0, "ωB97M-V": 6.04, "ωB97M(2)": 6.02}}}, "doses": [{"dose": "Sc(Me-amd)Cp2", "sum": "5/4 Sc(Me-amd)Cp2(g) + Si* → ScSi(s) + 1/4 Sc(CH3NC(CH3)NCH2)* + 5/2 CpH(g) + 1/2 cyclo[CCCCHCH]* + 3/2 HCN(g) + 17/8 H2(g) + 1/2 N*", "steps": [{"step": "Sc(Me-amd)Cp2(g) → Sc(Me-amd)Cp2*", "times": "5/4", "rev-vdW-DF2": [-2.62, 0.0, 3.7, 3.7, 3.6], "r²SCAN+rVV10": [-2.67, 0.0, 3.7, 3.7, 3.6], "optB88-vdW": [-2.8, 0.0, 3.7, 3.7, 3.6], "RPBE": [0.06, 0.06, -6.1, -5.9, -5.7]}, {"step": "Sc(Me-amd)Cp2* → Sc(Me-amd)(Cp)* + (Cp)*", "times": "5/4", "rev-vdW-DF2": [-0.71, 0.1, 12.4, 12.6, 12.7], "r²SCAN+rVV10": [-0.68, 0.09, 12.5, 12.6, 12.7], "optB88-vdW": [-0.67, 0.07, 12.7, 12.8, 12.9], "RPBE": [-1.14, 0.0, 13.0, 13.1, 13.1], "bonds_at_the_saddle": "Sc–C 3.10 Å", "log10_prefactor": 13.4}, {"step": "Sc(Me-amd)(Cp)* → Sc(Me-amd)* + (Cp)*", "times": "5/4", "rev-vdW-DF2": [1.22, 1.71, -4.7, -1.6, 0.6], "r²SCAN+rVV10": [1.19, 1.7, -4.5, -1.5, 0.7], "optB88-vdW": [1.2, 1.64, -3.9, -0.9, 1.2], "RPBE": [1.04, 1.59, -3.4, -0.5, 1.5], "bonds_at_the_saddle": "Sc–C 3.18 Å", "log10_prefactor": 13.5}, {"step": "Sc(Me-amd)* → Sc(CH3NC(CH3)NCH2)* + H*", "times": "5/4", "rev-vdW-DF2": [0.11, 1.01, 3.6, 5.2, 6.3], "r²SCAN+rVV10": [0.11, 1.07, 2.9, 4.6, 5.8], "optB88-vdW": [0.07, 1.01, 3.6, 5.2, 6.3], "RPBE": [0.16, 1.1, 2.6, 4.4, 5.6], "bonds_at_the_saddle": "C–H 1.71 Å", "log10_prefactor": 14.1}, {"step": "Sc(CH3NC(CH3)NCH2)* → Sc* + CH3NC(CH3)NCH2*", "rev-vdW-DF2": [1.33, -4.8, -1.7, 0.4], "r²SCAN+rVV10": [1.5, 1.83, -6.8, -3.5, -1.1], "optB88-vdW": [1.31, 1.59, -4.3, -1.4, 0.7], "RPBE": [1.13, 1.56, -4.0, -1.1, 0.9], "bonds_at_the_saddle": "Sc–N 4.23 Å", "log10_prefactor": 12.6}, {"step": "CH3NC(CH3)NCH2* → CH3NC(CH3)N* + CH2*", "rev-vdW-DF2": [-0.04, 1.3, 0.6, 2.9, 4.5], "r²SCAN+rVV10": [-0.09, 1.41, -0.6, 1.9, 3.7], "optB88-vdW": [-0.08, 1.22, 1.4, 3.6, 5.1], "RPBE": [-0.13, 0.7, 3.0, 4.7], "bonds_at_the_saddle": "C–N 2.28 Å", "log10_prefactor": 14.3}, {"step": "CH3NC(CH3)N* → CH3CNCH3* + N*", "rev-vdW-DF2": [0.52, 1.04, 1.6, 3.4, 4.7], "r²SCAN+rVV10": [0.6, 1.09, 1.1, 3.0, 4.3], "optB88-vdW": [0.5, 1.04, 1.5, 3.3, 4.6], "RPBE": [0.79, 1.46, -2.9, -0.3, 1.5], "bonds_at_the_saddle": "C–N 1.95 Å", "log10_prefactor": 12.5}, {"step": "CH3CNCH3* → CH3NCCH2* + H*", "rev-vdW-DF2": [-0.31, 0.74, 5.6, 6.7, 7.4], "r²SCAN+rVV10": [-0.33, 0.8, 5.0, 6.1, 7.0], "optB88-vdW": [-0.32, 0.76, 5.4, 6.5, 7.3], "RPBE": [0.05, 1.14, 1.3, 3.1, 4.4], "bonds_at_the_saddle": "C–H 1.71 Å", "log10_prefactor": 13.1}, {"step": "CH3NCCH2* → CH3NCCH* + H*", "rev-vdW-DF2": [-0.14, 0.87, 5.5, 6.9, 7.8], "r²SCAN+rVV10": [-0.17, 0.9, 5.1, 6.6, 7.6], "optB88-vdW": [-0.21, 0.82, 6.0, 7.3, 8.2], "RPBE": [-0.19, 0.87, 5.4, 6.8, 7.8], "bonds_at_the_saddle": "C–H 1.86 Å", "log10_prefactor": 14.5}, {"step": "CH3NCCH* → CH3N* + CHC*", "rev-vdW-DF2": [0.88, 1.4, -0.9, 1.6, 3.3], "r²SCAN+rVV10": [0.93, 1.47, -1.7, 0.9, 2.8], "optB88-vdW": [0.81, 1.34, -0.3, 2.1, 3.7], "RPBE": [0.96, 1.49, -1.9, 0.7, 2.6], "bonds_at_the_saddle": "C–N 2.18 Å", "log10_prefactor": 13.8}, {"step": "CH3N* → CH2N* + H*", "rev-vdW-DF2": [-0.01, 0.71, 7.3, 8.3, 9.0], "r²SCAN+rVV10": [-0.01, 0.77, 6.7, 7.8, 8.6], "optB88-vdW": [-0.07, 0.71, 7.2, 8.3, 9.0], "RPBE": [-0.14, 0.65, 7.9, 8.8, 9.5], "bonds_at_the_saddle": "C–H 1.69 Å", "log10_prefactor": 14.5}, {"step": "CH2N* → HCN* + H*", "rev-vdW-DF2": [0.19, 0.78, 5.9, 7.1, 7.9], "r²SCAN+rVV10": [0.18, 0.86, 5.0, 6.4, 7.3], "optB88-vdW": [0.11, 0.78, 5.9, 7.1, 7.9], "RPBE": [0.17, 0.87, 4.9, 6.3, 7.2], "bonds_at_the_saddle": "C–H 1.60 Å", "log10_prefactor": 13.9}, {"step": "CHC* → C2* + H*", "rev-vdW-DF2": [-0.18, 0.83, 5.2, 6.5, 7.5], "r²SCAN+rVV10": [-0.22, 0.86, 4.8, 6.2, 7.2], "optB88-vdW": [-0.19, 0.89, 4.5, 6.0, 7.0], "RPBE": [-0.1, 0.98, 3.6, 5.2, 6.3], "bonds_at_the_saddle": "C–H 1.62 Å", "log10_prefactor": 13.8}, {"step": "CH2* → CH* + H*", "rev-vdW-DF2": [-0.17, 0.93, 4.3, 5.8, 6.9], "r²SCAN+rVV10": [-0.21, 1.01, 3.5, 5.1, 6.3], "optB88-vdW": [-0.22, 0.93, 4.3, 5.8, 6.9], "RPBE": [-0.18, 1.0, 3.5, 5.2, 6.3], "bonds_at_the_saddle": "C–H 1.65 Å", "log10_prefactor": 14.0}, {"step": "C2* + CH* → CHCC*", "times": "1/2", "rev-vdW-DF2": [-0.28, 1.09, 1.1, 3.1, 4.6], "r²SCAN+rVV10": [-0.22, 1.19, 0.0, 2.2, 3.8], "optB88-vdW": [-0.27, 1.14, 0.6, 2.7, 4.2], "RPBE": [-0.32, 1.17, 0.3, 2.4, 4.0], "bonds_at_the_saddle": "C–C 2.10 Å", "log10_prefactor": 12.7}, {"step": "CH* → C* + H*", "times": "1/2", "rev-vdW-DF2": [0.51, 1.23, 0.9, 3.0, 4.5], "r²SCAN+rVV10": [0.59, 1.33, -0.1, 2.2, 3.8], "optB88-vdW": [0.5, 1.21, 1.2, 3.2, 4.7], "RPBE": [0.7, 0.3, 2.5, 4.1], "bonds_at_the_saddle": "C–H 1.84 Å", "log10_prefactor": 13.8}, {"step": "(Cp)* + H* → CpH*", "times": "5/2", "rev-vdW-DF2": [0.98, 1.2, 0.1, 2.3, 3.9], "r²SCAN+rVV10": [1.05, 1.3, -1.0, 1.4, 3.1], "optB88-vdW": [1.03, 1.28, -0.8, 1.6, 3.3], "RPBE": [1.17, 1.3, -1.0, 1.5, 3.2], "bonds_at_the_saddle": "C–H 1.38 Å", "log10_prefactor": 12.9}, {"step": "CpH* → CpH(g)", "times": "5/2", "rev-vdW-DF2": [1.43, 1.43, 1.7, 4.3, 6.1], "r²SCAN+rVV10": [1.5, 1.5, 0.9, 3.7, 5.6], "optB88-vdW": [1.49, 1.49, 1.0, 3.8, 5.7], "RPBE": [0.31, 0.31, 13.0, 13.1, 13.1], "log10_prefactor": 16.9}, {"step": "CHCC* + H* → CHCHC*", "times": "1/2", "rev-vdW-DF2": [-0.42, 1.19, 0.1, 2.3, 3.8], "r²SCAN+rVV10": [-0.43, -1.0, 1.4, 3.1], "optB88-vdW": [-0.4, 1.25, -0.5, 1.8, 3.4], "RPBE": [-0.47, 1.26, -0.6, 1.7, 3.3], "bonds_at_the_saddle": "C–H 1.62 Å", "log10_prefactor": 12.8}, {"step": "CHCHC* + C2* → CCHCHCC*", "times": "1/2", "rev-vdW-DF2": [0.15, 1.11, 0.4, 2.5, 4.0], "r²SCAN+rVV10": [0.25, 1.2, -0.5, 1.7, 3.3], "optB88-vdW": [0.23, 1.18, -0.3, 1.9, 3.5], "RPBE": [0.22, 1.22, -0.7, 1.6, 3.2], "bonds_at_the_saddle": "C–C 1.92 Å", "log10_prefactor": 12.3}, {"step": "CCHCHCC* → cyclo[CCCCHCH]*", "times": "1/2", "rev-vdW-DF2": [-0.82, 0.22, 10.2, 10.7, 11.0], "r²SCAN+rVV10": [-0.88, 0.27, 9.8, 10.3, 10.7], "optB88-vdW": [-0.79, 0.23, 10.2, 10.6, 11.0], "RPBE": [-0.9, 0.24, 10.1, 10.6, 10.9], "bonds_at_the_saddle": "C–C 2.30 Å", "log10_prefactor": 12.6}, {"step": "C* + N* → CN*", "times": "1/2", "rev-vdW-DF2": [-0.91, 1.04, 2.2, 4.1, 5.5], "r²SCAN+rVV10": [-1.04, 1.02, 2.4, 4.3, 5.6], "optB88-vdW": [-0.96, 1.01, 2.5, 4.4, 5.7], "RPBE": [-1.39, 0.86, 4.1, 5.7, 6.8], "bonds_at_the_saddle": "C–N 2.06 Å", "log10_prefactor": 13.2}, {"step": "CN* + H* → HCN*", "times": "1/2", "rev-vdW-DF2": [0.59, 1.15, 0.8, 2.9, 4.3], "r²SCAN+rVV10": [0.69, 1.25, -0.4, 1.9, 3.5], "optB88-vdW": [0.64, 1.23, -0.2, 2.1, 3.7], "RPBE": [0.65, 1.23, -0.1, 2.1, 3.7], "bonds_at_the_saddle": "C–H 1.42 Å", "log10_prefactor": 13.0}, {"step": "HCN* → HCN(g)", "times": "3/2", "rev-vdW-DF2": [1.78, 1.78, -2.2, 1.1, 3.3], "r²SCAN+rVV10": [1.89, 1.89, -3.3, 0.1, 2.5], "optB88-vdW": [1.86, 1.86, -3.0, 0.3, 2.7], "RPBE": [1.28, 1.28, 3.1, 5.4, 7.0], "log10_prefactor": 16.7}, {"step": "2 H* → H2*", "times": "17/8", "rev-vdW-DF2": [0.55, 1.13, 2.1, 4.2, 5.7], "r²SCAN+rVV10": [0.62, 1.21, 1.3, 3.5, 5.1], "optB88-vdW": [0.6, 1.19, 1.5, 3.7, 5.2], "RPBE": [0.55, 1.19, 1.5, 3.7, 5.2], "bonds_at_the_saddle": "H–H 1.36 Å", "log10_prefactor": 14.1}, {"step": "H2* → H2(g)", "times": "17/8", "rev-vdW-DF2": [0.22, 0.22, 11.9, 12.1, 12.3], "r²SCAN+rVV10": [0.24, 0.24, 11.7, 11.9, 12.1], "optB88-vdW": [0.22, 0.22, 11.8, 12.1, 12.2], "RPBE": [0.05, 0.05, 13.0, 13.1, 13.1], "log10_prefactor": 14.0}, {"step": "Sc* → Sc(s)"}, {"step": "Sc(s) + Si* → ScSi(s)"}]}, {"dose": "SiH2Cl2", "sum": "1/4 Sc(CH3NC(CH3)NCH2)* + 1/2 cyclo[CCCCHCH]* + 15/8 SiH2Cl2(g) + 1/2 N* → 1/4 Sc(Me-amd)Cp2(g) + 7/8 SiHCl3(g) + 1/4 N2(g) + 9/8 HCl(g) + Si*", "steps": [{"step": "SiH2Cl2(g) → SiH2Cl2*", "times": "15/8", "rev-vdW-DF2": [-2.33, 0.0, 4.9, 4.9, 4.8], "r²SCAN+rVV10": [-2.38, 0.0, 4.9, 4.9, 4.8], "optB88-vdW": [-2.46, 0.0, 4.9, 4.9, 4.8], "RPBE": [-1.57, 0.0, 4.9, 4.9, 4.8]}, {"step": "SiH2Cl2* → SiH2* + 2 Cl*, with no saddle by assumption", "times": "15/8", "note": "Many starts of SiH2Cl2* fell apart as they relaxed on the learned potential PET-MAD, so the simulation lets it split and rejoin with no saddle, beside any path that has one. DFT didn't test that."}, {"step": "SiH2* → SiH* + H*", "times": "15/8", "rev-vdW-DF2": [-0.46, 0.2, 11.2, 11.6, 11.8], "r²SCAN+rVV10": [-0.52, 0.22, 11.0, 11.4, 11.7], "optB88-vdW": [-0.5, 0.22, 11.1, 11.5, 11.7], "RPBE": [-0.5, 0.22, 11.0, 11.4, 11.7], "bonds_at_the_saddle": "Si–H 2.05 Å", "log10_prefactor": 13.3}, {"step": "SiH* → Si* + H*", "rev-vdW-DF2": [-0.17, 0.4, 9.0, 9.7, 10.2], "r²SCAN+rVV10": [-0.24, 0.42, 8.8, 9.5, 10.1], "optB88-vdW": [-0.21, 0.41, 8.9, 9.6, 10.1], "RPBE": [-0.25, 0.41, 8.9, 9.6, 10.2], "bonds_at_the_saddle": "Si–H 2.40 Å", "log10_prefactor": 13.2}, {"step": "Sc(CH3NC(CH3)NCH2)* + H* → Sc(Me-amd)*", "times": "1/4", "rev-vdW-DF2": [-0.11, 0.89, 3.4, 5.0, 6.1], "r²SCAN+rVV10": [-0.11, 0.97, 2.6, 4.4, 5.6], "optB88-vdW": [-0.07, 0.94, 2.9, 4.6, 5.8], "RPBE": [-0.16, 0.94, 2.9, 4.6, 5.8], "bonds_at_the_saddle": "C–H 1.71 Å", "log10_prefactor": 12.9}, {"step": "cyclo[CCCCHCH]* + H* → cyclo[CCCHCHCH]*", "times": "1/2", "rev-vdW-DF2": [-0.27, 1.11, 0.7, 2.8, 4.3], "r²SCAN+rVV10": [-0.25, 1.17, 0.1, 2.3, 3.8], "optB88-vdW": [-0.2, 1.18, 0.0, 2.2, 3.7], "RPBE": [-0.27, 1.17, 0.2, 2.3, 3.9], "bonds_at_the_saddle": "C–H 1.66 Å", "log10_prefactor": 12.6}, {"step": "cyclo[CCCHCHCH]* + H* → cyclo[CCHCHCHCH]*", "times": "1/2", "rev-vdW-DF2": [-0.13, 1.08, 1.9, 3.9, 5.3], "r²SCAN+rVV10": [-0.09, 1.16, 1.1, 3.2, 4.7], "optB88-vdW": [-0.15, 1.11, 1.6, 3.7, 5.1], "RPBE": [-0.4, 1.15, 1.1, 3.2, 4.7], "bonds_at_the_saddle": "C–H 1.82 Å", "log10_prefactor": 13.4}, {"step": "cyclo[CCHCHCHCH]* + H* → (Cp)*", "times": "1/2", "rev-vdW-DF2": [-0.44, 1.13, 1.2, 3.3, 4.8], "r²SCAN+rVV10": [-0.42, 1.24, 0.0, 2.3, 3.9], "optB88-vdW": [-0.38, 1.25, 0.0, 2.3, 3.9], "RPBE": [-0.47, 1.26, -0.1, 2.2, 3.8], "bonds_at_the_saddle": "C–H 1.59 Å", "log10_prefactor": 13.2}, {"step": "Sc(Me-amd)* + (Cp)* → Sc(Me-amd)(Cp)*", "times": "1/4", "rev-vdW-DF2": [-1.22, 0.49, 7.9, 8.8, 9.4], "r²SCAN+rVV10": [-1.19, 0.51, 7.8, 8.6, 9.3], "optB88-vdW": [-1.2, 0.44, 8.5, 9.2, 9.8], "RPBE": [-1.04, 0.55, 7.3, 8.2, 8.9], "bonds_at_the_saddle": "Sc–C 3.18 Å", "log10_prefactor": 13.1}, {"step": "Sc(Me-amd)(Cp)* + (Cp)* → Sc(Me-amd)Cp2*", "times": "1/4", "rev-vdW-DF2": [0.71, 0.81, 2.7, 4.3, 5.3], "r²SCAN+rVV10": [0.68, 0.78, 3.1, 4.6, 5.6], "optB88-vdW": [0.67, 0.74, 3.5, 4.9, 5.8], "RPBE": [1.14, 1.14, -1.2, 1.0, 2.6], "bonds_at_the_saddle": "Sc–C 3.10 Å", "log10_prefactor": 11.4}, {"step": "Sc(Me-amd)Cp2* → Sc(Me-amd)Cp2(g)", "times": "1/4", "rev-vdW-DF2": [2.62, 2.62, -5.8, -0.9, 2.4], "r²SCAN+rVV10": [2.67, 2.67, -6.3, -1.4, 2.0], "optB88-vdW": [2.8, 2.8, -7.7, -2.6, 1.0], "RPBE": [-0.06, 0.0, 13.0, 13.1, 13.1], "log10_prefactor": 22.1}, {"step": "SiH* + 3 Cl* → SiHCl3(g)", "times": "7/8", "note": "No minimum was found for SiHCl3*, whose pieces stand for it.", "rev-vdW-DF2": [6.09, 6.09, -48.8, -37.5, -29.6], "r²SCAN+rVV10": [6.39, 6.39, -52.0, -40.2, -31.9], "optB88-vdW": [6.3, 6.3, -51.0, -39.3, -31.2], "RPBE": [5.23, 5.23, -39.6, -29.9, -23.2], "log10_prefactor": 16.0}, {"step": "Cl* + H* → HCl(g)", "times": "9/8", "note": "No minimum was found for HCl*, whose pieces stand for it.", "rev-vdW-DF2": [2.94, 2.94, -15.9, -10.5, -6.7], "r²SCAN+rVV10": [3.12, 3.12, -17.9, -12.1, -8.1], "optB88-vdW": [3.08, 3.08, -17.5, -11.8, -7.8], "RPBE": [2.57, 2.57, -12.0, -7.2, -3.9], "log10_prefactor": 15.3}, {"step": "2 N* → N2*", "times": "1/4", "note": "Its lowest proposed path had no saddle. Any further barrier is the height of a pose on that path over the lowest one.", "rev-vdW-DF2": [1.14, -0.7, 1.8, 3.6], "r²SCAN+rVV10": [1.19, 1.27, -0.4, 2.1, 3.8], "optB88-vdW": [1.19, 1.34, -1.2, 1.4, 3.2], "RPBE": [0.78, 1.22, 0.1, 2.5, 4.1], "log10_prefactor": 13.2}, {"step": "N2* → N2(g)", "times": "1/4", "rev-vdW-DF2": [0.76, 0.76, 8.2, 9.5, 10.4], "r²SCAN+rVV10": [0.73, 0.73, 8.6, 9.8, 10.7], "optB88-vdW": [0.82, 0.82, 7.6, 9.0, 10.0], "RPBE": [0.24, 0.24, 13.0, 13.1, 13.1], "log10_prefactor": 16.2}]}]}, "competing_reactions": {"fastest_steps_of_each_reactant_and_ligand": {"Sc(Me-amd)Cp2*": [{"step": "Sc(Me-amd)Cp2* → Sc(Me-amd)(Cp)* + (Cp)*", "values": "as above"}, {"step": "Sc(Me-amd)Cp2* → Sc(cyclo[CCHCHCHCH])(Me-amd)(Cp)* + H*", "rev-vdW-DF2": [-0.24, 0.94, 5.0, 6.5, 7.5], "r²SCAN+rVV10": [-0.31, 0.99, 4.4, 6.0, 7.2], "optB88-vdW": [-0.29, 0.95, 4.9, 6.4, 7.5], "RPBE": [-0.32, 0.95, 4.9, 6.4, 7.5], "bonds_at_the_saddle": "C–H 1.67 Å", "log10_prefactor": 14.7}, {"step": "Sc(Me-amd)Cp2* → ScCp2* + Me-amd*", "rev-vdW-DF2": [-0.17, 0.87, 4.5, 6.2, 7.3], "r²SCAN+rVV10": [-0.22, 0.84, 4.9, 6.5, 7.6], "optB88-vdW": [-0.09, 0.85, 4.7, 6.3, 7.5], "RPBE": [-0.82, 0.54, 8.1, 9.1, 9.8], "bonds_at_the_saddle": "Sc–N 2.65 Å", "log10_prefactor": 13.8}, {"step": "Sc(Me-amd)Cp2* → Sc(Me-amd)Cp2(g)", "values": "as above"}], "SiH2Cl2*": [{"step": "SiH2Cl2* → SiH2* + 2 Cl*, with no saddle by assumption", "values": "as above"}, {"step": "SiH2Cl2* → SiH2Cl* + Cl*", "note": "Its lowest proposed path had no saddle. Any further barrier is the height of a pose on that path over the lowest one.", "rev-vdW-DF2": [-0.84, 0.0, 13.0, 13.1, 13.1], "r²SCAN+rVV10": [-0.85, 0.0, 13.0, 13.1, 13.1], "optB88-vdW": [-0.85, 0.0, 13.0, 13.1, 13.1], "RPBE": [-0.76, 0.0, 13.0, 13.1, 13.1], "log10_prefactor": 13.1}, {"step": "SiH2Cl2* → SiH* + 2 Cl* + H*", "note": "Its top is the highest of several saddles. No minimum was found for SiHCl2*, whose pieces stand for it.", "rev-vdW-DF2": [-2.41, -4.4, -1.4, 0.7], "r²SCAN+rVV10": [-2.63, 1.72, -5.4, -2.2, 0.1], "optB88-vdW": [-2.43, 1.68, -4.9, -1.8, 0.4], "RPBE": [-2.41, -4.4, -1.4, 0.7], "bonds_at_the_saddle": "Si–H 1.49 Å", "log10_prefactor": 12.9}, {"step": "SiH2Cl2* → SiH2Cl2(g)", "rev-vdW-DF2": [2.33, 2.33, -8.4, -4.3, -1.3], "r²SCAN+rVV10": [2.38, 2.38, -8.9, -4.7, -1.7], "optB88-vdW": [2.46, 2.46, -9.8, -5.4, -2.3], "RPBE": [1.57, 1.57, -0.3, 2.5, 4.4], "log10_prefactor": 16.2}], "Me-amd*": [{"step": "Me-amd* → CH3NC(CH3)NCH2* + H*", "rev-vdW-DF2": [0.45, 1.42, -0.4, 1.9, 3.6], "r²SCAN+rVV10": [0.49, 1.54, -1.6, 0.9, 2.7], "optB88-vdW": [0.4, 1.45, -0.7, 1.7, 3.4], "RPBE": [0.57, 1.53, -1.6, 0.9, 2.7], "bonds_at_the_saddle": "C–H 1.84 Å", "log10_prefactor": 14.4}, {"step": "Me-amd* → CH3CNCH3* + CH3N*", "rev-vdW-DF2": [0.76, 1.65, -4.0, -1.2, 0.8], "r²SCAN+rVV10": [0.86, 1.8, -5.7, -2.6, -0.3], "optB88-vdW": [0.73, 1.56, -3.2, -0.5, 1.5], "RPBE": [0.98, 2.02, -8.0, -4.5, -2.0], "bonds_at_the_saddle": "N–C 2.12 Å", "log10_prefactor": 13.3}], "(Cp)*": [{"step": "(Cp)* → cyclo[CCHCHCHCH]* + H*", "rev-vdW-DF2": [0.44, 1.57, -2.5, 0.2, 2.0], "r²SCAN+rVV10": [0.42, 1.66, -3.5, -0.7, 1.3], "optB88-vdW": [0.38, 1.62, -3.1, -0.3, 1.6], "RPBE": [0.47, 1.72, -4.1, -1.2, 0.8], "bonds_at_the_saddle": "C–H 1.59 Å", "log10_prefactor": 13.9}]}, "the_precursor_alone": {"about": "One dose and purge of the precursor on the clean face at 400 °C, in rev-vdW-DF2's simulation.", "gases_given_off_less_taken_up_per_nm2": {"H2(g)": 3.6, "Sc(Me-amd)Cp2(g)": -0.86, "CpH(g)": 0.0084}, "left_on_each_nm2": {"cyclo[CCCCHCH]*": 1.3, "N*": 0.48, "Sc(Me-amd)(Cp)*": 0.41, "CN*": 0.39, "CHCC*": 0.27, "C*": 0.11}, "one_of_its_routes": "Sc(Me-amd)Cp2(g) → Sc(Me-amd)(Cp)* + cyclo[CCCCHCH]* + 3/2 H2(g)", "steps": [{"step": "Sc(Me-amd)Cp2(g) → Sc(Me-amd)Cp2*", "values": "as above"}, {"step": "Sc(Me-amd)Cp2* → Sc(Me-amd)(Cp)* + (Cp)*", "values": "as above"}, {"step": "(Cp)* → cyclo[CCHCHCHCH]* + H*", "values": "as above"}, {"step": "cyclo[CCHCHCHCH]* → cyclo[CCCHCHCH]* + H*", "rev-vdW-DF2": [0.13, 1.21, 2.5, 4.4, 5.8], "r²SCAN+rVV10": [0.09, 1.25, 2.1, 4.1, 5.5], "optB88-vdW": [0.15, 1.26, 2.0, 4.0, 5.4], "RPBE": [0.4, 1.56, -1.2, 1.3, 3.1], "bonds_at_the_saddle": "C–H 1.82 Å", "log10_prefactor": 15.0}, {"step": "cyclo[CCCHCHCH]* → cyclo[CCCCHCH]* + H*", "rev-vdW-DF2": [0.27, 1.38, -0.9, 1.5, 3.1], "r²SCAN+rVV10": [0.25, 1.43, -1.4, 1.0, 2.8], "optB88-vdW": [0.2, 1.38, -0.9, 1.5, 3.1], "RPBE": [0.27, 1.43, -1.4, 1.0, 2.7], "bonds_at_the_saddle": "C–H 1.66 Å", "log10_prefactor": 13.6}, {"step": "2 H* → H2*", "times": "3/2", "values": "as above"}, {"step": "H2* → H2(g)", "times": "3/2", "values": "as above"}]}, "by_thermodynamics": {"about": "Each reactant's most favourable overall reaction by itself or with the film, whatever its rate, among the calculated solids and this network's gases, by rev-vdW-DF2's free energy at 300 °C.", "Sc(Me-amd)Cp2": {"reaction": "21/2 ScSi(s) + Sc(Me-amd)Cp2(g) → 19/2 ScH2(s) + 2 ScN(s) + 21/2 SiC(s) + 7/2 C(s)", "agreement": "The functionals agree on the sign at 300 °C, where they differ by up to 9.52 eV, or 87% of its mean size."}, "SiH2Cl2": {"reaction": "2/3 ScSi(s) + SiH2Cl2(g) → 2/3 ScCl3(s) + 5/3 Si(s) + H2(g)", "agreement": "The functionals agree on the sign at 300 °C, where they differ by up to 1.00 eV, or 64% of its mean size."}}, "decomposition_in_the_gas": {"method": "Single points in Gaussian bases in our DFT code, on PBE0-D3(BJ) structures, for the single steps that a search with the learned potential OrbMol-v2 found likeliest. Saddles have transition-state theory's rates, and bonds that break without one a ceiling, from rejoining at every collision. The rates are for 10 Pa of the vapour in 100 Pa of N2, and are forward ones alone, so less is lost where the products rejoin. Surfaces, chains and routes of several steps aren't counted, and can be far faster. Against 5 measured rates of silanes' and aluminium alkyls' eliminations at high pressure, the rates were off by a mean factor of 18.1 in ωB97M-V, 19.8 in PBE0-D3(BJ) and 86.0 in r²SCAN-D4. As free-energy barriers, in ωB97M-V, 8 differences between them of over 0.2 eV (0.68 on average) were 29% off, and 100% had the right sign. So ωB97M-V missed our pass mark (tenfold, with differences under 50% off and 85% right in sign). No transition metal's rate was checked, nor the slowing at low pressure. These rates aren't in the simulation.", "Sc(Me-amd)Cp2": {"fastest_at_400_°C": "Sc(Me-amd)Cp2 → Sc(CH3)Cp2 + CH3NCNCH3", "doubts": ["The total lacks Sc(Me-amd)Cp2 → ScHCp2 + CH3NC(CH3)NCH2, which has no rate but may be faster."], "log10 of a ceiling on the calculated channels' forward rate per second at 200, 300 and 400 °C": {"ωB97M-V": [-14.4, -9.5, -6.1], "PBE0-D3(BJ)": [-13.9, -8.6, -5.5], "r²SCAN-D4": [-12.3, -7.7, -4.3], "ωB97M(2)": [-14.4, -9.6, -6.1], "CCSD(T)": [-14.2, -9.4, -6.0]}}, "SiH2Cl2": {"fastest_at_400_°C": "SiH2Cl2 → SiHCl + HCl", "log10 of the calculated channels' forward rate per second at 200, 300 and 400 °C": {"ωB97M-V": [-18.9, -13.3, -9.4], "PBE0-D3(BJ)": [-17.4, -12.1, -8.4], "r²SCAN-D4": [-18.2, -12.7, -8.9], "ωB97M(2)": [-19.7, -14.0, -10.0], "CCSD(T)": [-19.3, -13.6, -9.7]}}}}, "simulated_growth": {"about": "Simulated every 25 °C. Growth is the metal's atoms a nm² in the last cycle, and counts from 0.15. It's unlimited, as in chemical vapour deposition, if it's over 30 or if a dose of the precursor by itself still deposits over a quarter as much after 200 to 1,900 s of it, on the shared steps, which lack any traps or routes that this cycle's add. That deposit may then still be changing, by tenfold or more. What one reactant deposits otherwise is named at about that share, and etching is a net loss of the metal. Such rates assume an endless supply of gas. Self-limited growth needn't be saturated, since the cycle may clear the residues that stop a reactant by itself. A window is where growth is self-limited, the metal's share of the deposit is within 9 at.% of the film's, the precursor doesn't go on depositing with its residues, and no foreign solid is named. One is named only if it's favoured at the end of every dose (in unlimited growth, of the precursor's), among the elements and the incomplete set of compounds, nearly all binary, that were calculated. The face also has to hold over one atom a nm² of each of its foreign elements, even if only in whole ligands, so a solid may be favoured within a window too. Of several, the one that gains most for each of its atoms is named, though another may be more stable. All four functionals put every checked deposition from a halide, a carbonyl or RuO4 too far uphill, by about half of its enthalpy's mean size, so a lack of growth, or etching, may be false even where they agree.", "doubt": "As the precursor lands, a ligand already lets go of much of its hold on the metal, so its binding includes that, and its first barriers aren't those of the whole molecule. Whether a search finds such a form is partly chance, and can make similar precursors' binding differ by over 2 eV. The precursor's carbon has no sink in the model's main runs, so any that stays shuts the face, and limits the growth by assumption. A lack of deposition by the precursor alone, or a window's upper end, is therefore no sign that it's stable. In the other limit, if its carbon can also become graphite with no barrier, which may be too easy, the precursor alone first goes on depositing at 450 °C in rev-vdW-DF2. Only bare C atoms and chains become graphite, so any other fragments can jam the face, and delay that by over 100 K.", "rev-vdW-DF2": {"outcomes": {"50 to 650 °C": "no growth of ScSi, with solid SiC favoured"}, "°C": [100, 150, 200, 250, 300, 350, 400], "Sc in a cycle": [0, 0, 0, 0, 0.005, 0, 0], "Si in a cycle": [0, 0, 0, 0, 0.005, 0, 0], "Sc from the precursor alone, with no sink for its carbon": [0, 0, 0, 0, 0, 0.026, 0], "Sc from the precursor alone, if its residues can form solids, and its carbon graphite, with no barrier": [0, 0, 0, 0, 0, 0.021, 0.049], "C left in broken ligands by its first dose": [0, 0.0077, 0.18, 2.8, 5.8, 6.4, 8.1], "at_400_°C_where_the_cycles_give_no_growth": {"left_on_each_nm2": {"Si*": 18, "cyclo[CCCCHCH]*": 2.5, "N*": 1.6, "C2*": 0.71}, "most_limiting_step": "The face is still slowly filling with C, of which the doses remove less than they bring."}}, "r²SCAN+rVV10": {"outcomes": {"50 °C": "no growth of ScSi", "75 to 650 °C": "no growth of ScSi, with solid SiC favoured"}, "°C": [100, 150, 200, 250, 300, 350, 400], "Sc in a cycle": [0, 0, 0, 0, 0, 0, 0], "Si in a cycle": [0, 0, 0, 0, 0, 0, 0], "Sc from the precursor alone, with no sink for its carbon": [0, 0, 0, 0, 0, 0, 0.0099], "Sc from the precursor alone, if its residues can form solids, and its carbon graphite, with no barrier": [0, 0, 0, 0, 0, 0, 0.014], "C left in broken ligands by its first dose": [0, 0, 0.07, 0.87, 5.6, 7.5, 11], "at_400_°C_where_the_cycles_give_no_growth": {"left_on_each_nm2": {"Si*": 17, "cyclo[CCCCHCH]*": 2.3, "N*": 2.1, "Sc(cyclo[CCHCHCHCH])(Cp)*": 0.27}, "most_limiting_step": "None was confirmed. Making Sc(cyclo[CCHCHCHCH])(Cp)* → Sc(Cp)* + cyclo[CCHCHCHCH]* ten times faster both ways raises the growth a few cycles later from 0.00092 to 0.0035, the most of 18 tried that pile up no residue, but that gain fades. Over the last 20 of 200 more cycles the mean growth is 0.00012 with that haste, and 0.00046 without. No other step was followed so long."}}, "optB88-vdW": {"outcomes": {"50 to 650 °C": "no growth of ScSi, with solid SiC favoured"}, "°C": [100, 150, 200, 250, 300, 350, 400], "Sc in a cycle": [0, 0, 0, 0, 0, 0, 0], "Si in a cycle": [0, 0, 0, 0, 0, 0, 0], "Sc from the precursor alone, with no sink for its carbon": [0, 0, 0, 0, 0, 0.026, 0], "Sc from the precursor alone, if its residues can form solids, and its carbon graphite, with no barrier": [0, 0, 0, 0, 0, 0.029, 0.0052], "C left in broken ligands by its first dose": [0, 0.015, 0.2, 1.9, 6.1, 6.8, 8.9], "at_400_°C_where_the_cycles_give_no_growth": {"left_on_each_nm2": {"Si*": 17, "cyclo[CCCCHCH]*": 2.0, "N*": 1.9, "C2*": 1.4}, "most_limiting_step": "(Cp)* → cyclo[CCHCHCHCH]* + H*, in the dose and purge of Sc(Me-amd)Cp2. Its barrier on the bare face is 1.62 eV. Made ten times faster both ways, it raises the growth a few cycles later from 1.3e-06 to 3.9e-06, the most of 41 tried that pile up no residue. Over the last 20 of 200 more cycles the mean growth is 2.6e-06 with that haste, and 8.8e-07 without."}}, "RPBE": {"outcomes": {"50 to 650 °C": "no growth of ScSi"}, "°C": [100, 150, 200, 250, 300, 350, 400], "Sc in a cycle": [0, 0, 0, 0, 0, 0, 0], "Si in a cycle": [0, 0, 0, 0, 0, 0, 0], "Sc from the precursor alone, with no sink for its carbon": [0, 0, 0, 0, 0, 0, 0], "Sc from the precursor alone, if its residues can form solids, and its carbon graphite, with no barrier": [0, 0, 0, 0, 0, 0, 0], "C left in broken ligands by its first dose": [0, 0, 0, 0, 0, 0, 0], "at_400_°C_where_the_cycles_give_no_growth": {"left_on_each_nm2": {"Si*": 16}, "most_limiting_step": "Sc(Me-amd)Cp2* → Sc(Me-amd)(Cp)* + (Cp)*, in the dose and purge of Sc(Me-amd)Cp2. Its barrier on the bare face is 0.00 eV. Made ten times faster both ways, it raises the growth a few cycles later from 2.9e-05 to 5.3e-05, the most of 39 tried that pile up no residue. Over the last 20 of 200 more cycles the mean growth is 5e-05 with that haste, and 2.8e-05 without."}}, "rev-vdW-DF2, if every adsorbate crowds every other": {"50 to 75 °C": "no growth of ScSi, with solid ScCl3 favoured", "100 to 250 °C": "no growth of ScSi", "275 to 650 °C": "no growth of ScSi, with solid C favoured"}, "rev-vdW-DF2, if a metal atom can join or leave the film with one halogen, as at a kink": {"50 to 650 °C": "no growth of ScSi, with solid SiC favoured"}}, "one_simulated_cycle": {"about": "Cycle 100 of rev-vdW-DF2's simulation at 400 °C, on each nm². Only the largest amounts are given.", "doses": [{"dose": "Sc(Me-amd)Cp2", "gases_given_off_less_taken_up": {}, "left_after_its_purge": {"Si*": 18, "cyclo[CCCCHCH]*": 2.5, "N*": 1.6, "C2*": 0.7, "CHCC*": 0.32}, "change_in_solids": {}}, {"dose": "SiH2Cl2", "gases_given_off_less_taken_up": {}, "left_after_its_purge": {"Si*": 18, "cyclo[CCCCHCH]*": 2.5, "N*": 1.6, "C2*": 0.71, "CHCC*": 0.32}, "change_in_solids": {}}]}, "simulated_window_up_to_400_°C": {"rev-vdW-DF2": "none", "r²SCAN+rVV10": "none", "optB88-vdW": "none", "RPBE": "none", "agreement": "No functional has one.", "rev-vdW-DF2, if every adsorbate crowds every other": "none", "rev-vdW-DF2, if a metal atom can join or leave the film with one halogen, as at a kink": "none"}}